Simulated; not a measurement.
{"formula": "Sr3Zn11", "space_group": "Immm", "property": "orbital make-up of the electronic states", "method": {"name": "r²SCAN, with Löwdin's projections of the states", "program": "our DFT code", "known_error": "In our tests on 61 crystals, our DFT code and VASP agreed within 0.05 eV on a centre and 1 point on a share nine times in ten, but another choice of orbitals often changes a share by 10 to 60% of itself, and typically moves a centre by 0.1 eV, or by 0.3 for an early metal's d and 0.7 for a metal's p."}, "notes": ["Our DFT code projects the states on free atoms' orbitals, made orthogonal by Löwdin's method, and our own script averages over energy, so counts and shares are approximate.", "A shell's centre is the mean energy of the middle 80% of its filled states, over all its element's atoms, and its marks are the means around their 10% and 90% points. Its count includes its share of the bonds, so a formally empty shell has one too.", "In our tests against measurement (in arXiv:1505.05245 and arXiv:2007.11150), r²SCAN put the d states of Zn and Cd 1.6 to 3.2 eV too high.", "Energies are from the Fermi level, and states are counted down to −17 eV. A shell may have gaps between its marks, so its centre is a mean and needn't be a level. Weight in a distant band can pull a mark far out, and the centre too.", "Densities of states are of both spins, and are converged to about 5%, except beside narrow peaks and in dips. Those at the Fermi level are averaged over about 0.1 eV, so beside a steep edge they take in its tail.", "The empty d shell of Sr is projected on for the shares, and not for the counts.", "The d shell of Sr is wide enough to take in part of the neighbours' states, so its weight at the Fermi level can be too high."], "caution": "Some of these results are doubtful; see the notes after them.", "values": {"filled_shells": {"Zn 3d": {"electrons_per_atom": 10.0, "centre_eV": -7.47, "lower_mark_eV": -7.9, "upper_mark_eV": -7.0}}, "states_at_the_fermi_level_per_eV_per_atom": 0.37, "mean_states_per_eV_per_atom_in_ranges_from_the_fermi_level": {"−1.5 to 0 eV": 0.39, "−0.3 to 0 eV": 0.35, "0 to 0.3 eV": 0.4, "0 to 1.5 eV": 0.38}, "shares_at_the_fermi_level_percent": {"Sr 4d": 37, "Zn 3d": 1, "the rest": 62}, "states_at_the_fermi_level_per_eV_per_atom_of_its_element": {"Sr 4d": 0.65, "Zn 3d": 0.006}}, "structure": {"cell": {"a": 4.445, "b": 9.289, "c": 13.396}, "sites": [["Sr", "2a", 0, 0, 0], ["Sr", "4i", 0, 0, 0.2972], ["Zn", "2d", 0.5, 0, 0.5], ["Zn", "4h", 0, 0.1924, 0.5], ["Zn", "8l", 0, 0.2868, 0.1271], ["Zn", "8l", 0, 0.352, 0.3377]], "relaxed_in": "r²SCAN", "starting_structure": "a calculated one from the Alexandria database"}, "ground_state": {"method": "r²SCAN", "program": "our DFT code", "energy_above_hull_meV_per_atom": 42, "magnetic_order": "none"}, "notes_on_the_results": {"notes": ["Within 1.5 eV of the Fermi level the density of states, per eV and atom and averaged over about 0.1 eV, is highest (0.51) at −0.65 eV. Within 1.5 eV of the Fermi level it is lowest (0.30) at +1.20 eV.", "The rest of the states lies in shells that aren't named, such as most elements' outer s, or in no orbital, as between the atoms. At the Fermi level it is so large that the named shells are a poor description. Most metals' empty p shells aren't projected on, so their neighbours' counts and shares take in part of that weight."]}, "run_times": {"this_property": ["Our DFT code, r²SCAN single point with density of states, 2 runs (14 atoms, 9×9×9 k-mesh, 16×16×16 k-mesh for the density of states): 1.9 to 2.3 min each on 16 vCPUs (AMD EPYC).", "Of these, the runs added for the analysis of the shells (methods run: r²SCAN) used 37 vCPU-minutes.", "Of these, the runs added for the analysis of the Fermi level (methods run: r²SCAN) used 30 vCPU-minutes.", "A calculation may also rest on runs that weren't added for it."]}}